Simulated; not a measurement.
{"formula": "Mg2GaSbN4", "space_group": "Pmn2_1", "property": "surface energy and band edges", "of": {"face": "(0 1 0)", "termination": "Mg2N2, with GaSbN2 at 1.01 Å beneath it as cut"}, "method": {"name": "r²SCAN on a slab, with HSE06 for the band edges that are marked so", "program": "dft", "known_error": "In our tests on ten faces, ionisation energies were on average 0.4 eV off in HSE06 and 0.8 in r²SCAN, and up to 1.1 and 1.7 too low (MgO), and seven faces' affinities 0.3 and 0.4 eV off on average, and up to 0.9 and 1.2; the surface energy is untested."}, "notes": ["The band edges are the crystal's own, and leave out the face's states in the gap.", "The cut breaks 11.4 Mg–N (2.08 Å) bonds per nm², for the two new faces together.", "The slab is bare and stoichiometric. A learned potential (PET-OMat) chose its cut and starting positions, from which r²SCAN relaxed it, with its middle held. A reconstruction may have been missed.", "The values leave out spin–orbit coupling.", "The remaining notes are on the crystal's structure and ground state.", "The gap in r²SCAN is typically 20 to 30% too narrow, by our tests."], "values": {"surface_energy_J_per_m2": 1.33, "ionisation_energy_eV": 5.04, "electron_affinity_eV": 3.19, "ionisation_energy_hse06_eV": 5.53, "electron_affinity_hse06_eV": 2.89, "gap_at_face_eV": 1.74, "filled_surface_states_above_valence_top_eV": 0.11, "tensile_surface_stress_averaged_over_directions_N_per_m": -0.3, "outer_atoms_move_out_from_slab_middle_A": {"N": -0.01, "Mg": -0.2}}, "structure": {"cell": {"a": 6.55, "b": 5.872, "c": 5.34}, "sites": [["Mg", "4b", 0.2497, 0.1658, 0], ["Ga", "2a", 0, 0.3377, 0.4949], ["Sb", "2a", 0, 0.6579, 0.9945], ["N", "2a", 0, 0.3436, 0.1298], ["N", "2a", 0, 0.6499, 0.6212], ["N", "4b", 0.2482, 0.1757, 0.6063]], "relaxed_in": "r²SCAN", "starting_structure": "a calculated one from the Alexandria database", "slab": {"atoms": 48, "thickness_A": 17.6, "surface_cell": {"a": 5.34, "b": 6.55, "gamma": 90.0}}}, "ground_state": {"method": "r²SCAN", "program": "dft", "energy_above_hull_meV_per_atom": 3, "magnetic_order": "none"}, "run_times": {"this_property": ["The learned potential PET-OMat, first guess at the structure, which DFT may not use (16 atoms): 10 s on 4 vCPUs (Intel Xeon).", "The learned potential PET-OMat, screening and relaxations of candidate slabs, 4 runs (at most 128 atoms): from 71 s (1 face) to 8.5 min (13 faces) on 16 vCPUs (AMD EPYC), summing to 13 min.", "r²SCAN relaxation in a fixed cell (32 atoms, 9 k-points, cell with vacuum, 4 steps): 34 s on 4 vCPUs (Intel Xeon 6975P-C).", "r²SCAN single point, 5 runs: from 12 s (16 atoms, 80 k-points) to 2.3 min (16 atoms, 1,100 k-points) on 4 vCPUs, summing to 4.9 min.", "r²SCAN relaxation in a fixed cell, 6 runs (cell with vacuum): from 17 s (48 atoms, 9 k-points, 4 steps) to 2.1 min (48 atoms, 42 k-points, 8 steps) on 16 vCPUs, summing to 4.8 min.", "r²SCAN single point, 10 runs (cell with vacuum): from 18 s (32 atoms, 16 k-points) to 2.3 min (48 atoms, 90 k-points) on 16 vCPUs (AMD EPYC), summing to 9.9 min.", "r²SCAN single point, 4 runs: from 14 s (16 atoms, 80 k-points) to 30 s (48 atoms, 6 k-points, cell with vacuum) on 4 vCPUs (AMD EPYC), summing to 79 s.", "r²SCAN single point with band energies, 2 runs (bands at 22 k-points, cell with vacuum): 44 s (48 atoms, 16 k-points) and 88 s (80 atoms, 12 k-points) on 16 vCPUs (AMD EPYC).", "r²SCAN single point with band energies, 2 runs (16 atoms, bands at 1 k-point): 10 s (36 k-points) and 11 s (54 k-points) on 4 vCPUs (AMD EPYC).", "HSE06 single point with band energies (16 atoms, 54 k-points, bands at 2 k-points): 20 s on 16 vCPUs (AMD EPYC).", "HSE06 single point, 3 runs (cell with vacuum): from 44 s (32 atoms, 6 k-points) to 1.9 min (32 atoms, 16 k-points) on 16 vCPUs (AMD EPYC), summing to 3.8 min.", "Together these used 9.6 vCPU-hours.", "These runs were for 4 cuts of its faces together."]}}